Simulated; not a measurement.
{"formula": "Sr3PtGe3", "space_group": "C2/m", "property": "plasma frequency and Fermi velocity", "method": {"name": "r²SCAN", "program": "The DFT code and BoltzTraP2 26.3.1", "known_error": "In our tests on 28 metals, its plasma frequencies missed the measured ones by 13% in the median and were mostly too high, most of all in the magnets Fe and FeSn, at 1.7 and 2.6 times the measured."}, "notes": ["BoltzTraP2 interpolated the bands from 481 irreducible k-points. The sums over the Fermi surface are at 300 K, without spin–orbit coupling. The plasma frequency is Drude's, unscreened. All electrons are taken to have one mean free path λ, which isn't calculated. Correlations that make electrons heavier are left out."], "structure": {"cell": {"a": 11.485, "b": 4.572, "c": 14.802, "beta": 110.27}, "sites": [["Sr", "4i", 0.027, 0, 0.3844], ["Sr", "4i", 0.1023, 0, 0.921], ["Sr", "4i", 0.2417, 0, 0.2308], ["Pt", "4i", 0.2563, 0, 0.6078], ["Ge", "4i", 0.3336, 0, 0.4588], ["Ge", "4i", 0.3988, 0, 0.9238], ["Ge", "4i", 0.4561, 0, 0.766]], "relaxed_in": "r²SCAN", "starting_structure": "a calculated one from the Alexandria database"}, "values": {"plasma_frequency_eV": 2.86, "rms_fermi_velocity_1e5_m_per_s": 4.87, "resistivity_times_mean_free_path_1e-16_ohm_m2": 31.7, "lowest_plasma_frequency_eV": 1.63, "highest_plasma_frequency_eV": 3.75, "resistivity_times_mean_free_path_along_best_axis_1e-16_ohm_m2": 19.0, "resistivity_times_mean_free_path_along_worst_axis_1e-16_ohm_m2": 77.6}, "ground_state": {"method": "r²SCAN", "program": "dft", "energy_above_hull_meV_per_atom": 57, "magnetic_order": "none"}, "notes_on_the_results": {"notes": ["The plasma frequency is 3.75 eV along b, 2.79 at 4° from the normal to the ab plane and 1.63 at 4° from a, with a root mean square of 2.86. On their own k-mesh, these sums have 0.34 states per eV and atom at the Fermi level.", "The resistivity times λ is 19.0 × 10⁻¹⁶ Ω m² along b, 34.4 at 5° from the normal to the ab plane and 77.6 at 5° from a, with a harmonic mean of 31.7."]}, "run_times": {"this_property": ["r²SCAN single point with band energies, 5 runs (14 atoms, 144 k-points): from 16 s (bands at 69 k-points) to 2.4 min (bands at 481 k-points) on 16 vCPUs, summing to 4.8 min.", "BoltzTraP2, band interpolation and Boltzmann transport, 3 runs (14 atoms, 6 bands): from 2 s (162 irreducible k-points) to 5 s (481 irreducible k-points) on 4 vCPUs (Intel Xeon), summing to 10 s.", "Together these used 77 vCPU-minutes."]}}